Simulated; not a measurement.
{"formula": "Ti4VH10", "space_group": "I4/m", "property": "orbital make-up of the electronic states", "method": {"name": "r²SCAN, with Löwdin's projections of the states", "program": "our DFT code", "known_error": "In our tests on 61 crystals, our DFT code and VASP agreed within 0.05 eV on a centre and 1 point on a share nine times in ten, but another choice of orbitals often changes a share by 10 to 60% of itself, and typically moves a centre by 0.1 eV, or by 0.3 for an early metal's d and 0.7 for a metal's p."}, "notes": ["Our DFT code projects the states on free atoms' orbitals, made orthogonal by Löwdin's method, and our own script averages over energy, so counts and shares are approximate.", "A shell's centre is the mean energy of the middle 80% of its filled states, over all its element's atoms, and its marks are the means around their 10% and 90% points. Its count includes its share of the bonds, so a formally empty shell has one too.", "Energies are from the Fermi level, and states are counted down to −12 eV, or −17 for Ti 3d and V 3d. A shell may have gaps between its marks, so its centre is a mean and needn't be a level. Weight in a distant band can pull a mark far out, and the centre too.", "Densities of states are of both spins, and are converged to about 5%, except beside narrow peaks and in dips. Those at the Fermi level are averaged over about 0.1 eV, so beside a steep edge they take in its tail.", "The rest of the states lies in shells that aren't named, such as most elements' outer s, or in no orbital, as between the atoms. Most metals' empty p shells aren't projected on, so their neighbours' counts and shares take in part of that weight.", "The remaining notes are on the crystal's structure and ground state.", "r²SCAN can give a metal moments that are too large, or that the real one lacks, and can choose the wrong order."], "structure": {"cell": {"a": 6.94, "c": 4.364}, "sites": [["Ti", "8h", 0.2009, 0.3981, 0], ["V", "2a", 0, 0, 0], ["H", "4d", 0, 0.5, 0.25], ["H", "16i", 0.0978, 0.197, 0.2468]], "relaxed_in": "r²SCAN", "starting_structure": "a calculated one from the Alexandria database"}, "values": {"filled_shells": {"Ti 3d": {"electrons_per_atom": 3.0, "centre_eV": -2.85, "lower_mark_eV": -6.8, "upper_mark_eV": -0.3}, "V 3d": {"electrons_per_atom": 4.0, "centre_eV": -2.38, "lower_mark_eV": -6.4, "upper_mark_eV": -0.3}, "H 1s": {"electrons_per_atom": 1.2, "centre_eV": -6.58, "lower_mark_eV": -8.9, "upper_mark_eV": -5.0}}, "states_at_the_fermi_level_per_eV_per_atom": 0.42, "mean_states_per_eV_per_atom_in_ranges_from_the_fermi_level": {"−1.5 to 0 eV": 0.3, "−0.3 to 0 eV": 0.35, "0 to 0.3 eV": 0.45, "0 to 1.5 eV": 0.52}, "shares_at_the_fermi_level_percent": {"Ti 3d": 73, "V 3d": 25, "the rest": 2}, "states_at_the_fermi_level_per_eV_per_atom_of_its_element": {"Ti 3d": 1.14, "V 3d": 1.56, "H 1s": 0.003}}, "ground_state": {"method": "r²SCAN", "program": "our DFT code", "energy_above_hull_meV_per_atom": 10, "magnetic_order": "ferromagnetic"}, "notes_on_the_results": {"notes": ["Within 1.5 eV of the Fermi level the density of states, per eV and atom and averaged over about 0.1 eV, is highest (0.65) at +1.25 eV. Within 1.5 eV of the Fermi level it is lowest (0.21) at −1.10 eV."]}, "run_times": {"this_property": ["Our DFT code, r²SCAN single point with density of states (15 atoms, 10×10×10 k-mesh, 18×18×18 k-mesh for the density of states, spin-polarised): 2.3 min on 16 vCPUs (Intel Xeon)."]}}